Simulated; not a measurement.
{"material": "amorphous SiO₂/largely crystalline HfO₂ with an oxide layer of 50% Ga and 50% Li", "family": "dipole layers between amorphous silica and largely crystalline hafnia", "design": {"dopant": "Li", "codopant": "Ga", "share": 50}, "added_cations_1e14_per_cm2": {"Ga": 3.63, "Li": 3.63}, "method": "Learned potentials made this structure. NEP89 quenched the two films, and PET-MAD relaxed them, and then, with every mass set to 25 u, melted the middle of the stack at 5000 K, held it at 3200 K for 4.5 ps, cooled it to 1400 K in 9 ps and then to 100 K, and relaxed it. r²SCAN at 500 eV (PAW, Γ point, dipole correction) then relaxed it for up to 12 steps, towards 0.12 eV/Å. Atoms tagged 0 stayed where the potentials put them, and those tagged 2 moved as one body. The undoped stacks' and crystalline oxides' values were calculated beforehand in the DFT code, with the same PAW files. A threshold shift is the vacuum step of a blank, which is the same stack with a layer of HfO₂, less this stack's.", "check_against_measurements": "This method missed its check: for six elements, differences between mean shifts were 0.32 V off, where 0.25 was allowed and predicting no change gives 0.44. That supports a large change's direction, and not its size. The other quantities are unchecked. No measured shift was compared for Ga. No measured shift was compared for Li.", "limits": "There is no silicon channel, gate metal or fixed charge, and the layer was put at the interface by hand. The potentials have no explicit long-range electrostatics. PET-MAD's energies favour large dipoles more than r²SCAN's do, so it probably exaggerates differences between layers. The slab's free faces can set its gap. The melt's height is fixed by an assumed volume for each oxide, which the added thickness mostly repeats.", "note": "This is one small glass. Its step scatters from glass to glass by 0.6 to 1.2 V, depending on the layer, so only the mean of many is a prediction. A state's shares are as the DFT code divides it among the atoms, and another division would give other shares.", "zero_of_the_shifts": "The blank only adds HfO₂ to HfO₂, which should shift nothing, yet its vacuum step lies 0.26 ± 0.05 V from that of the stack with no layer, for an unknown cause. So the zero of these shifts is unsure by about that much, and those from the blank were mostly more negative than the measured ones.", "threshold_shift_of_all_cells_V": {"mean": -0.603, "standard_error": 0.082, "cells": 127, "mean_from_the_stack_with_no_layer": -0.336}, "r2SCAN": {"vacuum_step_hafnia_less_silica_eV": -0.752, "slab_gap_eV": 3.95, "highest_filled_state_shares": {"O": 0.96, "Si": 0.0, "Hf": 0.04, "Li": 0.0, "Ga": 0.0}, "lowest_empty_state_shares": {"O": 0.57, "Si": 0.05, "Hf": 0.23, "Li": 0.03, "Ga": 0.12}, "threshold_shift_V": -0.419, "largest_force_left_eV_per_angstrom": 0.113, "dopants": {"Ga": {"effective_coordination_number": 4.08, "oxygen_bond_angstrom": 1.846, "share_of_its_oxygens_on_Si": 0.6, "share_of_its_oxygens_on_Hf": 0.6}, "Li": {"effective_coordination_number": 3.02, "oxygen_bond_angstrom": 1.915, "share_of_its_oxygens_on_Si": 0.58, "share_of_its_oxygens_on_Hf": 0.92}}, "Si_O_Si_bridges": 38, "oxygens_on_one_Si": 20, "O_O_bonds": 0}, "structure_from_the_learned_potentials": {"cell_angstrom": [10.5, 10.5, 28.0], "elements": "O O O O O Si Si O O O O O O O Si O O Si O O O Si Si Si Si O O Si O O O Si O Si O O O O O O O Si O O O Si O Si O O Si Si O O Si O Si O O Si Si O O O Si O Si O O Si O Si Hf Hf Hf Hf Hf O O O O Hf O O Hf O Hf Hf Hf O O O O Hf O Hf O O O O O O O O O O O O O O O Hf Hf O Hf O Hf O O O Hf O Hf O O O O Hf O Hf O Hf Hf Hf O O O O O O O O O Hf O O Li Ga Ga Li O O O O Ga O Ga Li O Li", "tags": "1110111100111110000111101000101100000110110110000100000100101100011000012121212121222121221112221112222122112112122122121111221111112122122122111111111111111111", "positions_angstrom": [[2.582, 7.558, 10.536], [2.354, 10.213, 10.523], [2.043, 5.428, 12.627], [6.349, 4.383, 5.86], [6.865, 8.92, 9.438], [5.454, 6.835, 13.479], [1.305, 4.313, 11.681], [7.682, 3.592, 12.365], [3.03, 7.819, 6.213], [0.044, 4.913, 8.591], [0.01, 0.538, 9.907], [8.725, 5.66, 13.756], [7.992, 0.522, 10.426], [7.983, 5.881, 11.197], [0.898, 9.047, 14.271], [4.617, 9.996, 6.381], [5.6, 1.878, 5.867], [1.66, 4.864, 8.647], [2.139, 3.711, 7.615], [3.918, 7.474, 13.649], [5.707, 7.068, 11.904], [6.846, 2.67, 16.329], [2.498, 8.863, 9.608], [7.954, 4.515, 6.125], [6.395, 6.023, 10.859], [3.749, 8.804, 8.562], [10.024, 2.492, 7.546], [2.183, 3.877, 5.994], [6.292, 2.532, 10.27], [4.959, 3.397, 7.94], [7.556, 9.004, 12.099], [8.679, 4.922, 12.307], [3.728, 3.622, 5.564], [8.817, 10.15, 6.261], [9.662, 0.844, 5.529], [1.021, 2.878, 5.399], [1.15, 9.013, 8.559], [6.766, 1.241, 17.066], [6.292, 6.428, 9.318], [2.187, 6.271, 8.052], [10.196, 4.553, 11.863], [6.194, 3.262, 11.714], [5.723, 0.973, 8.339], [9.341, 8.739, 10.148], [5.072, 2.574, 12.665], [6.803, 7.678, 8.412], [1.872, 5.429, 5.586], [10.202, 9.527, 9.043], [5.679, 7.827, 7.243], [5.572, 4.694, 11.229], [5.149, 3.364, 6.312], [10.038, 2.383, 5.918], [9.385, 9.998, 7.762], [8.171, 4.303, 7.74], [5.798, 0.552, 6.757], [3.729, 2.079, 9.813], [9.48, 3.697, 8.488], [8.848, 3.365, 5.379], [9.76, 1.453, 12.194], [4.233, 8.568, 7.048], [7.879, 9.41, 10.601], [9.204, 2.907, 9.894], [7.244, 10.468, 6.378], [8.555, 5.945, 5.608], [9.135, 7.288, 6.328], [1.961, 4.593, 10.195], [5.137, 2.266, 9.133], [8.223, 7.359, 7.686], [0.26, 7.228, 6.505], [1.817, 6.752, 6.541], [8.934, 8.699, 5.526], [9.284, 1.452, 10.62], [1.097, 1.28, 22.185], [4.847, 4.847, 18.464], [3.691, 3.03, 21.1], [2.703, 9.884, 17.398], [8.94, 6.53, 21.077], [3.783, 3.104, 18.82], [2.575, 4.779, 20.805], [5.578, 2.848, 15.348], [7.82, 4.781, 20.792], [4.316, 1.492, 14.281], [5.062, 3.034, 22.574], [7.504, 10.024, 22.61], [6.356, 1.278, 22.196], [9.311, 10.123, 18.817], [3.692, 6.532, 21.098], [8.558, 7.251, 15.138], [8.938, 10.03, 21.076], [2.248, 3.028, 22.621], [0.841, 3.176, 17.208], [2.159, 9.202, 15.309], [8.139, 9.718, 15.029], [6.357, 4.78, 22.194], [10.306, 3.03, 22.552], [1.101, 4.777, 22.187], [1.497, 8.705, 12.798], [7.246, 0.977, 13.471], [2.896, 0.764, 13.16], [5.101, 1.286, 20.615], [5.102, 8.28, 20.613], [7.505, 6.53, 22.608], [2.247, 6.53, 22.614], [6.575, 7.691, 14.338], [7.821, 8.279, 20.789], [10.348, 1.283, 20.595], [6.436, 6.257, 18.374], [8.971, 3.191, 18.825], [10.349, 8.284, 20.597], [9.24, 6.5, 19.008], [3.952, 9.802, 18.938], [6.358, 8.277, 22.192], [10.111, 8.25, 18.526], [7.505, 3.031, 22.61], [1.1, 8.281, 22.185], [3.895, 6.525, 18.979], [3.69, 10.033, 21.097], [5.061, 10.033, 22.569], [1.622, 2.714, 11.879], [2.246, 10.031, 22.618], [10.337, 1.763, 18.193], [8.647, 5.644, 16.386], [2.736, 2.699, 17.059], [6.574, 3.832, 17.478], [10.307, 6.531, 22.551], [5.061, 6.532, 22.573], [9.559, 0.906, 16.539], [5.228, 8.097, 18.504], [0.255, 0.026, 13.949], [1.335, 0.631, 12.08], [5.098, 10.041, 14.285], [8.936, 1.116, 14.326], [8.938, 3.031, 21.077], [8.16, 5.041, 18.187], [2.573, 1.282, 20.802], [10.349, 4.778, 20.599], [1.718, 0.987, 18.091], [2.576, 8.284, 20.804], [5.099, 4.785, 20.614], [4.296, 8.47, 16.714], [10.305, 10.036, 22.551], [7.82, 1.279, 20.799], [8.803, 8.211, 16.968], [8.022, 10.118, 17.117], [6.63, 9.448, 18.353], [8.209, 2.788, 15.412], [2.273, 1.26, 9.239], [4.376, 4.324, 15.069], [2.425, 7.179, 12.282], [3.523, 2.596, 11.516], [3.791, 4.679, 16.763], [3.571, 0.94, 16.258], [5.411, 5.358, 14.069], [1.354, 8.492, 17.831], [6.811, 9.667, 13.63], [10.352, 7.914, 14.702], [3.944, 8.793, 14.952], [9.056, 4.387, 15.134], [3.05, 3.061, 14.905], [5.61, 0.693, 18.8]]}, "structure_after_r2SCAN": {"cell_angstrom": [10.5, 10.5, 28.0], "elements": "O O O O O Si Si O O O O O O O Si O O Si O O O Si Si Si Si O O Si O O O Si O Si O O O O O O O Si O O O Si O Si O O Si Si O O Si O Si O O Si Si O O O Si O Si O O Si O Si Hf Hf Hf Hf Hf O O O O Hf O O Hf O Hf Hf Hf O O O O Hf O Hf O O O O O O O O O O O O O O O Hf Hf O Hf O Hf O O O Hf O Hf O O O O Hf O Hf O Hf Hf Hf O O O O O O O O O Hf O O Li Ga Ga Li O O O O Ga O Ga Li O Li", "tags": "1110111100111110000111101000101100000110110110000100000100101100011000012121212121222121221112221112222122112112122122121111221111112122122122111111111111111111", "positions_angstrom": [[2.593, 7.493, 10.476], [2.387, 10.178, 10.492], [2.108, 5.335, 12.605], [6.349, 4.383, 5.86], [6.864, 8.886, 9.474], [5.576, 6.733, 13.378], [1.361, 4.251, 11.639], [7.74, 3.574, 12.27], [3.03, 7.819, 6.213], [0.044, 4.913, 8.591], [0.019, 0.519, 9.908], [8.795, 5.666, 13.598], [8.012, 0.494, 10.415], [8.056, 5.812, 11.029], [1.017, 8.974, 14.166], [4.617, 9.996, 6.381], [5.6, 1.878, 5.867], [1.66, 4.864, 8.647], [2.139, 3.711, 7.615], [3.998, 7.255, 13.558], [5.853, 7.07, 11.826], [7.039, 2.61, 16.165], [2.495, 8.824, 9.591], [7.954, 4.515, 6.125], [6.457, 5.997, 10.764], [3.749, 8.804, 8.562], [10.024, 2.492, 7.546], [2.183, 3.877, 5.994], [6.36, 2.55, 10.192], [4.959, 3.397, 7.94], [7.722, 8.98, 12.113], [8.74, 4.892, 12.18], [3.728, 3.622, 5.564], [8.817, 10.15, 6.261], [9.662, 0.844, 5.529], [1.021, 2.878, 5.399], [1.15, 9.013, 8.559], [7.001, 1.16, 16.86], [6.285, 6.39, 9.236], [2.187, 6.271, 8.052], [10.257, 4.508, 11.78], [6.246, 3.283, 11.627], [5.723, 0.973, 8.339], [9.359, 8.701, 10.121], [5.167, 2.587, 12.588], [6.803, 7.678, 8.412], [1.872, 5.429, 5.586], [10.202, 9.527, 9.043], [5.679, 7.827, 7.243], [5.604, 4.7, 11.144], [5.149, 3.364, 6.312], [10.038, 2.383, 5.918], [9.385, 9.998, 7.762], [8.171, 4.303, 7.74], [5.798, 0.552, 6.757], [3.769, 2.063, 9.847], [9.48, 3.697, 8.488], [8.848, 3.365, 5.379], [9.734, 1.436, 12.196], [4.233, 8.568, 7.048], [7.92, 9.38, 10.596], [9.218, 2.887, 9.884], [7.244, 10.468, 6.378], [8.555, 5.945, 5.608], [9.135, 7.288, 6.328], [2.007, 4.569, 10.169], [5.15, 2.271, 9.126], [8.223, 7.359, 7.686], [0.26, 7.228, 6.505], [1.817, 6.752, 6.541], [8.934, 8.699, 5.526], [9.3, 1.436, 10.61], [1.389, 1.196, 21.968], [5.071, 4.76, 18.238], [3.984, 2.946, 20.883], [2.949, 9.815, 17.24], [9.232, 6.446, 20.86], [4.035, 3.018, 18.605], [2.867, 4.694, 20.588], [5.743, 2.783, 15.229], [8.112, 4.697, 20.576], [4.619, 1.338, 14.154], [5.355, 2.95, 22.357], [7.797, 9.94, 22.393], [6.649, 1.194, 21.98], [9.593, 10.042, 18.606], [3.985, 6.448, 20.881], [8.692, 7.201, 15.004], [9.23, 9.946, 20.859], [2.541, 2.943, 22.404], [1.073, 3.094, 16.989], [2.284, 9.162, 15.186], [8.278, 9.57, 14.904], [6.649, 4.696, 21.977], [10.599, 2.945, 22.335], [1.393, 4.693, 21.97], [1.658, 8.645, 12.715], [7.117, 0.913, 13.637], [3.074, 0.81, 12.994], [5.394, 1.202, 20.398], [5.394, 8.196, 20.396], [7.798, 6.446, 22.391], [2.54, 6.446, 22.397], [6.649, 7.597, 14.284], [8.113, 8.195, 20.572], [10.641, 1.199, 20.378], [6.673, 6.196, 18.162], [9.223, 3.105, 18.612], [10.642, 8.2, 20.38], [9.515, 6.399, 18.795], [4.213, 9.728, 18.744], [6.651, 8.193, 21.975], [10.384, 8.152, 18.332], [7.797, 2.947, 22.393], [1.393, 8.197, 21.968], [4.143, 6.445, 18.771], [3.982, 9.949, 20.88], [5.353, 9.949, 22.352], [1.624, 2.652, 11.812], [2.538, 9.946, 22.401], [10.57, 1.694, 17.962], [8.85, 5.581, 16.215], [2.97, 2.608, 16.849], [6.798, 3.753, 17.329], [10.6, 6.447, 22.334], [5.353, 6.447, 22.356], [9.732, 0.856, 16.309], [5.477, 7.994, 18.306], [0.361, -0.055, 13.841], [1.437, 0.583, 12.071], [5.09, 9.823, 14.02], [8.971, 1.056, 14.209], [9.23, 2.946, 20.86], [8.394, 4.965, 18.012], [2.866, 1.198, 20.585], [10.642, 4.694, 20.382], [1.944, 0.91, 17.876], [2.868, 8.199, 20.587], [5.392, 4.7, 20.397], [4.499, 8.364, 16.537], [10.597, 9.952, 22.334], [8.113, 1.195, 20.582], [9.031, 8.13, 16.824], [8.255, 10.024, 16.986], [6.857, 9.381, 18.19], [8.385, 2.774, 15.229], [2.346, 1.209, 9.235], [4.528, 4.21, 14.847], [2.507, 7.069, 12.212], [3.555, 2.384, 11.615], [3.996, 4.603, 16.557], [3.858, 0.832, 16.096], [5.615, 5.234, 13.893], [1.619, 8.403, 17.654], [6.87, 9.529, 13.617], [10.503, 7.813, 14.566], [4.005, 8.607, 14.811], [9.28, 4.364, 14.942], [3.243, 2.916, 14.74], [5.809, 0.608, 18.558]]}, "run_times": ["melt and quench of 2 cells with the learned potential PET-MAD, 64 runs (160 atoms): 3,092 to 6,317 s each on 4 vCPUs (AMD EPYC, Intel Xeon).", "r²SCAN relaxation, 128 runs (160 atoms): 94 to 675 s each on 16 vCPUs (AMD EPYC, Intel Xeon).", "HSE06 single point, 4 runs (160 atoms): 408 to 799 s each on 16 vCPUs (AMD EPYC, Intel Xeon)."]}